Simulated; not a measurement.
{"formula": "Sc6Co2In", "space_group": "Immm", "property": "magnetocrystalline anisotropy and orbital moments", "method": {"name": "r²SCAN with spin–orbit coupling, in the projected form, by second variation, summed by tetrahedra", "program": "dft", "known_error": "On 20 ferromagnetic metals in our tests, given their measured structures and orders, it had the measured easy direction for 16 and the anisotropy constant within a factor of two for 10, but another order can reverse its sign. r²SCAN has no unique form for spins that can tilt. On 60 random magnets with small cells, in the DFT code but with smearing, older PAW data and coarser k-meshes, the spin–orbit part in its multicollinear form, which we trust less, differed from the projected form's by a median of 21%, and had the other sign for 6. In the projected form, second variation came within 10% of self-consistent runs for 56 of the 58 of those that had both."}, "notes": ["The anisotropy is for 0 K, and includes the dipolar energy. We haven't tested the orbital moments against measurements.", "An element's sites are numbered as they come in the structure.", "The remaining notes are on the crystal's structure and ground state.", "r²SCAN puts the magnetic metals Cr, Fe and Co too low in energy beside many of their compounds, so one that has been made can seem unstable, most of all where that element is among its competing phases.", "r²SCAN can give a metal moments that are too large, or that the real one lacks, and can choose the wrong order."], "structure": {"cell": {"a": 8.879, "b": 8.88, "c": 9.284}, "sites": [["Sc", "8l", 0, 0.2029, 0.1874], ["Sc", "8m", 0.2815, 0, 0.2339], ["Sc", "8n", 0.309, 0.2864, 0], ["Co", "4e", 0.1254, 0, 0], ["Co", "4i", 0, 0, 0.3835], ["In", "2b", 0, 0.5, 0.5], ["In", "2d", 0.5, 0, 0.5]], "relaxed_in": "r²SCAN", "starting_structure": "a calculated one from the Materials Project"}, "values": {"anisotropy_constant_MJ_per_m3": 0.023, "anisotropy_energy_meV_per_magnetic_atom": 0.013, "easy_axis": "b", "hard_axis": "c", "direction_is_clear_of_the_k_point_error": true, "orbital_moments_μB": {"spins along b": {"Sc1": 0.0, "Sc2": -0.003, "Co1": 0.038, "Co2": 0.033}, "spins along a": {"Sc1": -0.003, "Sc2": -0.002, "Co1": 0.036, "Co2": 0.031}}}, "ground_state": {"method": "r²SCAN", "program": "dft", "energy_above_hull_meV_per_atom": 18, "magnetic_order": "ferrimagnetic"}, "notes_on_the_results": {"notes": ["Spin–orbit coupling is added to the collinear state by second variation. In r²SCAN the spin moments within atomic spheres are Sc1 0.13, Sc2 0.13, Sc3 0.11, Co1 −0.82, Co2 −0.63 μB.", "The easiest direction is b. Spins along a cost 0.0132 meV per magnetic atom more, and along c, the hardest, 0.0231. The barrier between the first two is K = 0.0232 MJ/m³, to within about 0.0073 from the k-points and how they are summed.", "In meV per magnetic atom, the energy along a less that along b is made of +0.0163 from spin–orbit coupling in second variation with smearing, +0.0002 from removing the smearing and −0.0033 from the dipolar fields between the atoms (without a sample's shape). Half the change in each element's spin–orbit energy is Sc −0.0022, Co +0.0143, In +0.0044. That splits what two elements cause together equally between them, and would add up to the first part if second order were exact.", "Orbital moments are means over a site's atoms, projected on orthogonalised (Löwdin) atomic orbitals, in second variation, and positive where parallel to the atom's spin.", "The dipolar part is summed over the spin density of the run without spin–orbit coupling. It leaves out each atom's field on itself, taking an atom to be all the points that lie nearest to it. With touching spheres as the atoms, it would be −0.0043 meV per magnetic atom, in place of −0.0033.", "In its projected form, r²SCAN sees the spin density only along the direction that is being tested, so a tilt of the spins away from that direction has no exchange field.", "The finest k-mesh has 864 points. The directions' energies are summed on it by tetrahedra, which have no smearing but converge more slowly with the k-mesh. The density, the spin and orbital moments and the elements' shares have a Gaussian smearing of 0.1 eV. The PAW data and the cutoff, of 561 eV, are the defaults of the DFT code."]}, "run_times": {"this_property": ["r²SCAN single point (18 atoms, 108 k-points, spin-polarised): 42 s on 8 vCPUs (Intel Xeon).", "NumPy and SciPy, dipolar sum over the spin density: 9 s on 8 vCPUs (Intel Xeon).", "r²SCAN single point with force-theorem magnetic anisotropy, continued from the converged state (18 atoms, 108 k-points, 864-point k-mesh for the non-self-consistent bands, spin-polarised): 4.6 min on 8 vCPUs (Intel Xeon).", "Together these used 43 vCPU-minutes."]}}